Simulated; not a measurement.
{"title": "Selective deposition: a molecule's loss from a full layer of pyridine on bare Pt(111), by H₂O [water]", "notation": "A star marks what is bound to the surface. Where an atom or a bond is called the face's, it may be the layer's.", "scope": "Only a few sorts of loss were searched, and “the by-product” is whatever leaves the layer. The co-reactant has to react within the layer. Any that splits elsewhere on the metal and diffuses in is left out. No other isomer of what leaves was searched.", "series": [{"series": "Selective deposition: a molecule's loss from a layer of pyridine on each surface, by H₂O [water]", "what_changes": "the surface"}, {"series": "Selective deposition: a molecule's loss from a layer of each inhibitor on bare Pt(111), by H₂O [water]", "what_changes": "the inhibitor"}, {"series": "Selective deposition: a molecule's loss from a layer of pyridine on bare Pt(111), by each co-reactant", "what_changes": "the co-reactant"}], "method": {"slab": "The slab was cut from the bulk crystal, with 4 atomic layers. The lowest 2 are held at the bulk's places. Its pattern was then repeated in a wider cell. It carries a layer of C₅H₄N from pyridine, held by C–Pt and N–Pt bonds (pyridine → C₅H₄N* + ½ H₂), with 7 in the cell, or 4.2 per nm². Learned potentials proposed that packing, and it's full by our own criterion. For each sort of loss up to three molecules were tried, from the half that the potential finds better held (or the nearest pairs, for a disulfide), and the easiest is given. A weaker one may go sooner, and the last ones later. For this record DFT relaxed all but the 50 held atoms of the slab's 170 (Pt₁₀₀C₃₅H₂₈N₇), in a periodic cell of 13.88 by 13.88 Å at 120° (1.67 nm²) that is 27.5 Å high.", "dft": "Plane-wave PAW DFT, with a cutoff of 570 eV (around which the plane waves fade out), a 2×2 mesh of k-points shifted from Γ by 0.5 and 0.5 of a step, Gaussian smearing of 0.2 eV and a dipole correction. Each gas is one molecule in a box, at the same cutoff. Structures were converged on r²SCAN+rVV10's own forces, to 0.03 eV/Å unless a doubt says otherwise, by our optimiser, in which a learned potential only chooses the next point. Each energy is then a single point with a search for lower electronic states, magnetic ones included. The values in optB88-vdW, rev-vdW-DF2 and RPBE are such single points on r²SCAN+rVV10's structures, and not those methods' own minima or saddles. RPBE has no dispersion term, so can put a state that dispersion binds, as it does a large adsorbed molecule, far too high.", "search_for_poses": "The bound state is the lowest unreacted one that the searches for reactions met, so only places near the reacting sites were tried.", "search_for_reactions": "The sorts of reaction were chosen by rule, from the molecule's groups and the face's sites. Each was searched with the potential PET-MAD (PET-MAD-S 1.6, learned from r²SCAN without spin), with D3(BJ) added, from many docked starts at a few sites of each kind, by climbing from half-made bonds and by driving them. DFT followed the likeliest paths of the likeliest sorts, going by their tops and by how firmly their products are held. A product is its own path's, and a lower one may lie at another site. A saddle has a negative curvature in DFT, and was followed down on both sides. No barrier was searched for between the gas, the bound state and a path's own start. A lower path, or another reaction altogether, may exist.", "warnings": "The optimiser's points go through the program's interface for dynamics, which can warn of a trajectory's energy whenever the search jumps to an unrelated structure. A real change of electronic state at a given structure shows against its single point, and is then listed as a doubt.", "states": "All of these are r²SCAN+rVV10's, unless a key names another method. An atom's number is its place in the cell, and a bonded neighbour is any atom within about 1.3 times the sum of the covalent radii, which at a saddle can be a mere contact. Energies count from the surface before the step, with any arriving gas far away. An imaginary wavenumber is from DFT's curvature along a direction that the optimiser's model gave, so its size is a lower limit. Where a molecule has no bound empty level, its LUMO is a state of its box. The dipole is the whole cell's, and is positive where its positive end is on top. Lists of vibrations hold the other atoms still, and so can give a smaller imaginary one. Positions are those of the molecule and the atoms that hold it, with the vacuum along +z."}, "known_errors": ["This method's transition states missed our check against measurements: r²SCAN+rVV10 put 18 of 19, mostly of small molecules on silicon and metals, lower against the gas than experiments do, and was off by 0.38 eV on average (76% of their mean size, or 3.7 decades in a rate at 250 °C), and rev-vdW-DF2 by 0.30 eV (59%). A second check judged r²SCAN+rVV10's mean errors by pass marks that we fixed beforehand. Its measurements are mostly of small molecules, and its desorptions mostly of weakly bound ones, near 200 K. The 55 free-energy barriers to desorption from metals were 22% off, mostly too high, which passes, but is no better than guessing one value for all (rev-vdW-DF2 was 30% off, mostly too low, and misses). Without Au and Ag r²SCAN+rVV10's error is 32%, which would miss. The 31 on bare oxides and graphite were 18% off, which passes (rev-vdW-DF2 was 29% off, and misses). The 20 prefactors of desorption were 1.5 decades off, mostly too high, which only just passes, but is no better than guessing one value for all. The 16 free-energy barriers to a first reaction on metals were 26% off, mostly too low, which misses (rev-vdW-DF2 was 26% off, mostly too low, and misses). The 14 free-energy barriers to a layer's decomposition on metals were 51% off, mostly too high, which misses, and is no better than guessing one value for all (rev-vdW-DF2 was 50% off, and misses). The worst was four times too high, in a perfect layer that left its fragments no free site, and 3 more layers gave no value. The 10 chances that a precursor reacts at a collision were 4.2 decades off, too high in 8, which misses, and is no better than guessing one value for all (rev-vdW-DF2 was 4.0 decades off, too high in 8, and misses). About half of those references are our estimates from the dose that saturates a face, whereas the calculation is for its best site. The 12 chances that H₂ or CH₄ reacts at a collision with a metal were 1.6 decades off, too high in 12, which passes (rev-vdW-DF2 was 1.0 decades off, too high in 10, and passes). The 43 full layers' densities were 27% off, which misses. On metals the outcome was right for 42 of 43 molecules that react on heating, and 18 of 27 that leave whole, which misses. Another 5 of its slowest cases hadn't ended. No rate was checked for a precursor of Mo, Ru or Hf, on a native oxide, or for any precursor on a layer.", "Outside the rates, energies are electronic ones, extrapolated to no smearing, with no zero-point, thermal or entropy terms and no spin–orbit coupling. They hold for this slab and coverage, and the slab's size wasn't varied for this case.", "The layer is one small, perfect patch, and its neighbours' rearranging adds noise to every energy. A molecule beside a gap, a step or an earlier loss may go much sooner. One that has made further bonds to the face or to its neighbours, which this layer leaves out, may go much later.", "These are calculated steps on ideal slabs, and no forecast of whether or where a film grows, even where the methods agree. A rule that we built on such steps called 22 of 50 published cases of selective deposition rightly (44%), where always saying “no selectivity” gets 25."], "doubts": ["Some of these results are doubtful; see the notes after them."], "binding": {"value": {"quantity": "adsorption energy, which is negative where it binds. With its sign turned it's the barrier to desorption, if none lies in the way of adsorption", "eV": {"r²SCAN+rVV10": -0.32, "optB88-vdW": -0.29, "rev-vdW-DF2": -0.25, "RPBE": 0.04}, "agreement": "The slab's 3 methods with dispersion agree on the sign, and span 0.07 eV, or 22% of r²SCAN+rVV10's value. RPBE, without dispersion, has the opposite sign to r²SCAN+rVV10."}, "held_by": "no bond or hydrogen bond, going by distances", "shortest_distances_Å": {"its H to the face's C": 2.27}, "states": {"the surface alone": {"bonded_neighbours_Å": {"C106": "H110 1.08, C105 1.38, C101 1.39", "C116": "H120 1.08, C115 1.38, C111 1.39"}, "bader_charges_e": {"C106": -0.02, "C116": -0.02}, "work_function_eV": 2.72, "dipole_e_Å": 2.88}, "the free molecule": {"bonded_neighbours_Å": {"O171": "H172 0.96, H173 0.96", "H172": "O171 0.96", "H173": "O171 0.96"}, "bader_charges_e": {"O171": -1.14, "H172": 0.57, "H173": 0.57}, "homo_lumo_gap_eV": {"r²SCAN+rVV10": 7.22}}, "the bound molecule": {"bonded_neighbours_Å": {"C106": "H110 1.08, C105 1.39, C101 1.40", "C116": "H120 1.08, C115 1.39, C111 1.40", "O171": "H173 0.96, H172 0.96", "H172": "O171 0.96", "H173": "O171 0.96"}, "bader_charges_e": {"C106": -0.04, "C116": -0.05, "O171": -1.18, "H172": 0.57, "H173": 0.57, "sum over the atoms from the gas": -0.04}, "work_function_eV": 3.11, "dipole_e_Å": 2.52}}, "vibrations": {"method": "r²SCAN+rVV10, harmonic, with imaginary wavenumbers written as negative", "moving_atoms": "H2O", "zero_point_energy_less_the_reactants_eV": 0.06, "wavenumbers_per_cm": [3793, 3725, 1650, 353, 271, 218, 119, 80, 75]}, "positions_Å": "C101 -3.24 10.85 17.15; C105 -4.33 9.06 15.99; C106 -4.06 9.72 17.18; H110 -4.49 9.35 18.10; C111 0.85 6.79 17.12; C115 1.31 8.82 15.94; C116 1.22 8.14 17.14; H120 1.49 8.64 18.06; O171 -1.53 8.53 18.78; H172 -2.17 8.92 18.18; H173 -0.76 8.37 18.21"}, "reactions": [{"sort": "the group's replacement by the co-reactant", "equation": "C₅H₄N* + H₂O → pyridine + OH*", "reacting_bonds": {"where_the_path's_search_began": "at a Pt atom bonded to one C and nine Pt, for the third molecule that was tried", "bonds_to_form": ["H172–C103"], "bonds_to_break": ["O171–H172"], "pairs_that_the_search_drew_together": ["O171–Pt82"], "bonds_free_to_break_or_stay": ["C103–Pt82", "N104–Pt100"]}, "outcome": "One saddle was found on the path.", "values": [{"quantity": "barrier, from the bound molecule to the highest saddle", "eV": {"r²SCAN+rVV10": 1.64, "optB88-vdW": 1.7, "rev-vdW-DF2": 1.66, "RPBE": 2.25}, "agreement": "The slab's 3 methods with dispersion span 0.06 eV, or 4% of r²SCAN+rVV10's value."}, {"quantity": "energy of the highest saddle, from the reactants apart", "eV": {"r²SCAN+rVV10": 1.32, "optB88-vdW": 1.42, "rev-vdW-DF2": 1.41, "RPBE": 2.29}, "agreement": "The slab's 3 methods with dispersion agree on the sign, and span 0.10 eV, or 8% of r²SCAN+rVV10's value. RPBE, without dispersion, has the same sign as r²SCAN+rVV10."}, {"quantity": "reaction energy with all the products on the surface, from the reactants apart", "eV": {"r²SCAN+rVV10": 0.88, "optB88-vdW": 0.84, "rev-vdW-DF2": 0.96, "RPBE": 1.6}, "agreement": "The slab's 3 methods with dispersion agree on the sign, and span 0.12 eV, or 14% of r²SCAN+rVV10's value. RPBE, without dispersion, has the same sign as r²SCAN+rVV10."}, {"quantity": "reaction energy with the by-product in the gas, from the reactants apart", "eV": {"r²SCAN+rVV10": 1.62, "optB88-vdW": 1.45, "rev-vdW-DF2": 1.46, "RPBE": 0.4}, "agreement": "The slab's 3 methods with dispersion agree on the sign, and span 0.17 eV, or 10% of r²SCAN+rVV10's value. RPBE, without dispersion, has the same sign as r²SCAN+rVV10."}, {"quantity": "desorption energy of the by-product, which includes the surface's relaxation afterwards, with no barrier searched for", "eV": {"r²SCAN+rVV10": 0.74, "optB88-vdW": 0.61, "rev-vdW-DF2": 0.5, "RPBE": -1.2}, "agreement": "The slab's 3 methods with dispersion agree on the sign, and span 0.24 eV, or 32% of r²SCAN+rVV10's value. RPBE, without dispersion, has the opposite sign to r²SCAN+rVV10."}], "states": [{"state": "the path's start", "is": "a minimum", "energy_eV": -0.26, "lengths_Å": {"H172–C103": 3.07, "O171–H172": 0.98, "O171–Pt82": 4.02, "C103–Pt82": 1.96, "N104–Pt100": 2.05}}, {"state": "the saddle", "is": "a saddle", "energy_eV": 1.32, "lengths_Å": {"H172–C103": 1.23, "O171–H172": 1.52, "O171–Pt82": 3.14, "C103–Pt82": 2.15, "N104–Pt100": 2.06}, "angles_deg": {"O171–H172–C103": 154, "Pt82–C103–H172": 68}, "imaginary_wavenumber_per_cm": 523, "bonded_neighbours_Å": {"Pt82": "C103 2.15, 9 Pt at 2.73 to 2.88", "Pt100": "N104 2.06, 9 Pt at 2.74 to 2.90", "C103": "H172 1.23, N104 1.38, C102 1.41, Pt82 2.15", "N104": "C105 1.33, C103 1.38, Pt100 2.06", "O171": "H173 0.96, Pt87 2.07", "H172": "C103 1.23"}, "bader_charges_e": {"Pt82": 0.06, "Pt100": 0.18, "C103": 0.29, "N104": -1.21, "O171": -1.05, "H172": 0.32}, "work_function_eV": 2.75, "dipole_e_Å": 2.86, "other_bonds_since_the_reactants": "Pt87–O171 formed"}, {"state": "the path's end", "is": "a minimum", "energy_eV": 0.88, "lengths_Å": {"H172–C103": 1.09, "O171–H172": 2.48, "O171–Pt82": 3.29, "C103–Pt82": 3.11, "N104–Pt100": 2.11}, "bonded_neighbours_Å": {"Pt82": "9 Pt at 2.71 to 2.78", "Pt100": "N104 2.11, 9 Pt at 2.74 to 2.94", "C103": "H172 1.09, N104 1.35, C102 1.38", "N104": "C105 1.34, C103 1.35, Pt100 2.11", "O171": "H173 0.97, Pt87 2.03", "H172": "C103 1.09"}, "bader_charges_e": {"Pt82": -0.06, "Pt100": 0.16, "C103": 0.51, "N104": -1.23, "O171": -1.03, "H172": 0.11}, "work_function_eV": 2.69, "dipole_e_Å": 2.9, "other_bonds_since_the_reactants": "Pt87–O171 formed"}, {"state": "the surface after the step", "is": "a minimum", "lengths_Å": {"O171–Pt82": 3.27}, "bonded_neighbours_Å": {"Pt82": "9 Pt at 2.70 to 2.81", "Pt100": "9 Pt at 2.70 to 2.82", "O171": "H173 0.97, Pt87 2.02"}, "bader_charges_e": {"Pt82": -0.08, "Pt100": -0.07, "O171": -1.02}, "work_function_eV": 2.98, "dipole_e_Å": 2.64, "other_bonds_since_the_reactants": "Pt87–O171 formed"}, {"state": "the leaving gas", "is": "a molecule of C₅H₅N", "lengths_Å": {"H172–C103": 1.09}, "bonded_neighbours_Å": {"C103": "H172 1.09, N104 1.33, C102 1.39", "N104": "C105 1.33, C103 1.33", "H172": "C103 1.09"}, "bader_charges_e": {"C103": 0.58, "N104": -1.24, "H172": 0.03}, "homo_lumo_gap_eV": {"r²SCAN+rVV10": 4.56}}], "vibrations_at_its_top": {"method": "r²SCAN+rVV10, harmonic, with imaginary wavenumbers written as negative", "moving_atoms": "C5H6NO", "zero_point_energy_less_the_reactants_eV": -0.06, "wavenumbers_per_cm": [3764, 3210, 3183, 3178, 3146, 1589, 1566, 1499, 1442, 1413, 1315, 1254, 1160, 1108, 1087, 1051, 1044, 988, 973, 958, 863, 812, 750, 739, 689, 649, 538, 513, 421, 405, 381, 251, 225, 180, 168, 160, 92, 88, -525]}, "positions_Å": {"the saddle": "Pt82 -2.86 11.23 12.86; Pt87 0.00 11.20 12.81; Pt100 -4.13 8.81 12.92; C101 -3.96 11.00 17.15; C102 -3.19 11.42 16.08; C103 -3.10 10.64 14.91; N104 -3.83 9.48 14.84; C105 -4.56 9.07 15.88; C106 -4.63 9.79 17.06; H107 -4.01 11.60 18.05; H108 -2.60 12.33 16.12; H109 -5.08 8.13 15.74; H110 -5.22 9.40 17.88; O171 -0.43 10.95 14.83; H172 -1.91 10.68 14.59; H173 -0.11 10.06 15.01", "the surface after the step": "Pt82 -2.76 11.15 12.77; Pt87 -0.02 11.17 12.88; Pt100 -4.14 8.82 12.79; O171 -0.26 11.08 14.88; H173 -1.19 10.81 14.97"}}], "rates": {"about": "Rates are by transition-state theory, from each named method's energies on r²SCAN+rVV10's structures, with a value for each temperature. The spread is the range of the methods' logarithms. rev-vdW-DF2 and optB88-vdW are close kin, so their agreement shows little. Gases are ideal, with their translation, rigid rotation, symmetry number and spin. Calculated vibrations are r²SCAN+rVV10's harmonic ones, of the whole molecule and of the surface's light atoms that it engages. A small imaginary one counts as real, and any under 50 cm⁻¹ is raised to that. Every site is taken to cover 0.2 nm², to match the calculated one, to ignore its neighbours and to trap each molecule that strikes it while it's empty. Desorption follows from that by detailed balance. “At once” marks a constant over kT/h, about 10¹³ s⁻¹, where this theory fails and no spread is given. A reaction's rate is how fast an unreacted site is converted for good, if that were its only reaction. A layer's group that leaves as a molecule counts as lost only once it's in the gas. The rate includes the wait for a molecule, so it can't exceed the collisions, and methods that all reach that limit may still differ on the barrier. Tunnelling, other conformers and a weakly bound molecule's free gliding are left out, so the spread isn't the whole error. These are single steps on an ideal face, and not rates of growth.", "celsius": [150, 250, 350, 450], "gas_pressure_Pa": 10, "log10_collisions_with_a_site_per_second": [4.8, 4.7, 4.7, 4.7], "the_whole_molecule": {"vibrations": "calculated", "entropy_of_adsorption_J_per_mol_K_at_250_C_and_1_bar": -115, "desorption": {"log10_prefactor_per_second_at_250_C": 14.5, "arrhenius_activation_energy_eV_at_250_C": {"r²SCAN+rVV10": 0.21, "optB88-vdW": 0.18}, "log10_rate_constant_per_second": {"r²SCAN+rVV10": [12.0, 12.5, 12.8, 13.0], "rev-vdW-DF2": [12.8, "at once", "at once", "at once"], "optB88-vdW": [12.4, 12.8, 13.1, "at once"], "spread": [0.8, null, null, null]}}, "log10_share_of_sites_taken_if_it_did_not_react": {"r²SCAN+rVV10": [-7.2, -7.8, -8.1, -8.4], "rev-vdW-DF2": [-8.1, -8.4, -8.7, -8.8], "optB88-vdW": [-7.6, -8.1, -8.4, -8.6], "spread": [0.9, 0.6, 0.6, 0.4]}}, "reactions": [{"equation": "C₅H₄N* + H₂O → pyridine + OH*", "vibrations": "calculated", "over_its_transition_state_from_the_bound_molecule": {"log10_prefactor_per_second_at_250_C": 10.9, "arrhenius_activation_energy_eV_at_250_C": {"r²SCAN+rVV10": 1.49, "rev-vdW-DF2": 1.51, "optB88-vdW": 1.55}, "log10_rate_constant_per_second": {"r²SCAN+rVV10": [-6.8, -3.4, -1.1, 0.5], "rev-vdW-DF2": [-7.1, -3.7, -1.3, 0.4], "optB88-vdW": [-7.6, -4.1, -1.7, 0.1], "spread": [0.8, 0.7, 0.6, 0.4]}}, "log10_reverse_rate_constant_per_second": {"r²SCAN+rVV10": [8.6, 9.3, 9.8, 10.1], "rev-vdW-DF2": [8.4, 9.1, 9.6, 10.0], "optB88-vdW": [7.0, 8.0, 8.7, 9.2], "spread": [1.6, 1.3, 1.1, 0.9]}, "desorption_of_its_by_product": {"log10_prefactor_per_second_at_250_C": 17.6, "arrhenius_activation_energy_eV_at_250_C": {"r²SCAN+rVV10": 0.63, "optB88-vdW": 0.5}, "log10_rate_constant_per_second": {"r²SCAN+rVV10": [10.1, 11.5, 12.5, 13.2], "rev-vdW-DF2": [12.9, "at once", "at once", "at once"], "optB88-vdW": [11.6, 12.8, "at once", "at once"], "spread": [2.8, null, null, null]}}, "log10_chance_that_a_colliding_molecule_reacts_before_it_leaves": {"r²SCAN+rVV10": [-18.9, -16.0, -14.0, -12.5], "rev-vdW-DF2": [-20.0, -16.9, -14.7, -13.1], "optB88-vdW": [-20.0, -16.9, -14.7, -13.2], "spread": [1.1, 0.9, 0.7, 0.7]}, "log10_rate_per_site_per_second": {"r²SCAN+rVV10": [-14.1, -11.2, -9.3, -7.8], "rev-vdW-DF2": [-15.2, -12.1, -10.0, -8.5], "optB88-vdW": [-15.2, -12.1, -10.0, -8.5], "spread": [1.1, 0.9, 0.7, 0.7]}}]}, "notes_on_the_results": {"doubts": ["The layer is crowded, in that its weakest molecule gains 0.6 eV less than a lone one in r²SCAN+rVV10. Any one molecule's loss can relieve that, so a fast loss may only thin the layer."]}, "run_times": ["r²SCAN+rVV10 relaxation, with the learned potential PET-MAD choosing the steps, 6 runs (162 to 173 atoms): 334 to 2,654 s each on 16 vCPUs (AMD EPYC, Intel Xeon).", "r²SCAN+rVV10 single point, with a search for lower electronic states, 8 runs (162 to 173 atoms): 2,043 to 4,670 s each on 16 vCPUs (AMD EPYC, Intel Xeon).", "r²SCAN+rVV10 relaxation of a molecule in the DFT code, with the learned potential PET-MAD choosing the steps, 2 runs (3 to 11 atoms): 14 to 24 s each on 8 vCPUs (AMD EPYC).", "r²SCAN+rVV10 single point of a molecule in the DFT code, with a search for lower electronic states, 2 runs (3 to 11 atoms): 15 to 84 s each on 8 vCPUs (AMD EPYC, Intel Xeon).", "search for the step's paths with the learned potential PET-MAD and D3(BJ) (173 atoms): 5,390 s on 32 vCPUs (AMD EPYC).", "r²SCAN+rVV10 search for saddles and their ends in the DFT code, with the learned potential PET-MAD choosing the steps (173 atoms): 8,269 s on 16 vCPUs (AMD EPYC).", "anneals by molecular dynamics, and relaxations with a learned potential, and not DFT (162 atoms): 61 s on one shared H100.", "a run of the DFT code that needed more memory (162 atoms): 2,576 s on 16 vCPUs (Intel Xeon).", "r²SCAN+rVV10 single point, with a search for lower electronic states (162 atoms): 2,014 s on 32 vCPUs (Intel Xeon).", "rev-vdW-DF2 single point of a molecule in the DFT code, with a search for lower electronic states, 2 runs (3 to 11 atoms): 12 to 28 s each on 8 vCPUs (AMD EPYC).", "optB88-vdW single point of a molecule in the DFT code, with a search for lower electronic states, 2 runs (3 to 11 atoms): 11 to 30 s each on 8 vCPUs (AMD EPYC).", "RPBE single point of a molecule in the DFT code, with a search for lower electronic states, 2 runs (3 to 11 atoms): 7 to 15 s each on 8 vCPUs (AMD EPYC).", "rev-vdW-DF2 single point, with a search for lower electronic states (170 atoms): 966 s on 16 vCPUs (AMD EPYC).", "optB88-vdW single point, with a search for lower electronic states (170 atoms): 959 s on 16 vCPUs (AMD EPYC).", "RPBE single point, with a search for lower electronic states (170 atoms): 3,082 s on 16 vCPUs (Intel Xeon).", "rev-vdW-DF2 single points on 4 structures in the DFT code, with a search for lower electronic states (173 atoms): 5,756 s on 16 vCPUs (Intel Xeon).", "optB88-vdW single points on 4 structures in the DFT code, with a search for lower electronic states (173 atoms): 6,401 s on 16 vCPUs (Intel Xeon).", "RPBE single points on 4 structures in the DFT code, with a search for lower electronic states (173 atoms): 8,810 s on 16 vCPUs (Intel Xeon).", "r²SCAN+rVV10 force constants by finite differences in the DFT code, 6 runs (162 to 173 atoms): 1,279 to 15,409 s each on 16 vCPUs (AMD EPYC, Intel Xeon).", "r²SCAN+rVV10 force constants by finite differences in the DFT code, 2 runs (3 to 11 atoms): 36 to 496 s each on 8 vCPUs (AMD EPYC, Intel Xeon)."]}